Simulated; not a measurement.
{"subject": "A step of wet etching: the Ge–Ge bond of Ge(GeH₃)₂(OH)–GeH₃, attacked in water by H₂O₂ with HCl, as an oxidant, with 3 further water molecules", "context": "The cluster is a free molecule that stands for one site of germanium, with no lattice to hold it. The etchant is met in the SC-2 clean. Clusters and etchants are crossed systematically, so this needn't be a workable etch, and one step's rate isn't a film's etch rate.", "cluster_smiles": "[OH][Ge:1]([GeH3])([GeH3])[GeH3:2]", "etchant_smiles": "[OH:3][OH:4].Cl", "numbered_atoms": "1 is the centre, 2 leaves it, and 3 or an atom like it attacks, and parts from 4. Protons on N, O, S and halogens are free to move, so the names are of the starting forms.", "total_charge": 0, "method": {"search": "A learned potential (OrbMol-v2), with a correction for the solvent that we fitted to DFT, searched at random for the complexes, intermediates and saddles, with protons passing directly or by way of the other molecules. It kept only paths on which the named etchant breaks the named bond, though a water may bind the centre too, and which leave the cluster's other bonds whole. So an attack by another of the molecules, on another bond or on a capping group may be faster. Most of that search ran on a quicker network that we taught to copy the potential, which then refined the lowest. A further search sought only a 1,2-shift, in which the oxidant's O binds one end of the bond, and the other end moves on to it as the oxidant splits. All structures are closed shells, so no path by way of radicals, or of the solid's own electrons and holes, was searched.", "structures_and_vibrations": "B3LYP-D4 in PySCF, in a C-PCM continuum of water with SMD's radii (but at least 2 Å for metals), then converged the lowest candidates, followed each saddle downhill to both its ends by relaxations in short steps, and gave the vibrations, by differences of its forces. Its basis is def2-SVP on H to F, and def2-TZVP on heavier atoms without the main groups' f functions, with diffuse functions on N, chalcogens and halogens. Every structure, vibration and energy here is from DFT or beyond. ", "energies": "Final energies are single points by PySCF, in the def2-TZVPD basis with density fitting, in SMD's continuum of water at 25 °C, with SMD18's radii for Br and I and at least 2 Å for each metal. Elements past Kr have def2's scalar-relativistic core potentials, and there is no other relativity, no spin–orbit coupling and no counterpoise correction. The second continuum is C-PCM, with 1.2 times the van der Waals radii (1.32 Å for H, and at least 2.4 Å for metals) and no surface tensions. The values in a vacuum are on the same structures. There most ions with two or more negative charges don't bind their last electrons, which only the basis holds in. CCSD(T) is a composite estimate of its basis limit in a vacuum, with ωB97M-V's solvation energy added: Hartree–Fock in quadruple zeta, MP2's correlation extrapolated from triple and quadruple zeta (both by PySCF), and Psi4's DLPNO-CCSD(T) less its local MP2 in triple zeta, with its normal cut-offs, but for a tight one on pairs and looser ones on triples. The bases are jun-cc-pV(n+d)Z for H, B to F and Al to Cl, cc-pwCVnZ for the d block, and aug-cc-pwCVnZ less its highest diffuse shell for the heavier p block, with core potentials from Cu on. The d block's outer cores and the heavier p block's d shells are correlated, and other cores are frozen. On 14 small reactions of ours, the local approximation was 0.014 eV (0.6% of their mean size) from canonical CCSD(T) on average, and at most 0.04 eV (3%), and bound every complex a little too weakly.", "charges_and_bond_orders": "Charges, Wiberg's bond orders (both in intrinsic atomic orbitals) and frontier levels are ωB97M-V's in SMD. Atoms are numbered by their lines in that point's own structure, and angles are in degrees.", "free_energies": "A free energy adds to each method's energy the zero-point and thermal terms of a rigid rotor and harmonic oscillator, with Grimme's free-rotor entropy for soft modes, at 1 mol/L. Each state is the lowest arrangement that was found for it, with no symmetry number or entropy of conformers, so values are for one bond. Changes of conformer and of hydrogen bonds, the moves of protons away from an intermediate's centre or within the reactants' and products' complexes, and a metal's uptake of water are all taken to be fast.", "barriers_and_rates": "The barrier is the largest rise in free energy along the path, from the separate reactants, their complex, or any intermediate that is reached before that rise's top. B3LYP-D4, with estimated thermal terms, judges which minima off the path are so reached. But where such a minimum seemed deep enough to raise the barrier, and its way in lay within about 30 kJ/mol of that top, ωB97M-V at 25 °C settles it for all methods. Every method's barrier is along the path that is lowest by ωB97M-V, which needn't be its own lowest. Rates are Eyring's, with no tunnelling or recrossing. The continuum is that of pure water at 25 °C at every temperature, which is a rough stand-in for a hot or concentrated bath, and its own entropy is counted in the energy. Bringing molecules together costs a gas's entropy here, so a barrier from the separate reactants probably grows too fast with temperature, by roughly 15 kJ/mol in 100 K, and these rates give no reliable activation energy."}, "known_errors": "These calculations missed their check against measurements, in every method. On 31 measured rates of molecules in water, ωB97M-V's barriers are 13 kJ/mol (17%) off on average, which is over a hundredfold in rate. It orders 49 of 53 clearly different pairs of molecules' rates rightly, but its differences are about as far off as the measured ones are large. Against 19 etch rates of Si, Ge and their compounds, each taken as one site's barrier, it's 27 kJ/mol (30%) off, and orders only 16 of 21 clear pairs rightly, so it doesn't predict selectivities. Its 22 activation energies are 30 kJ/mol (51%) too low on average. No molecule tested an oxidation, fluoride's attack on Si, or any bond of Si or Ge but Si–O, and nothing tested HfO₂, ZrO₂, a low-k film or any III–V compound but AlN. For bonds of Ge, ωB97M-V rightly makes SiGe slower than Si in TMAH, but with a barrier 40 kJ/mol (46%) too high. That of Ge in H₂O₂ is 57 (83%) too high, which wrongly makes it slower than Si there, though it really etches far faster. In our oxidations by peroxides, ωB97M-V is on average 14 kJ/mol (about 12% of the barrier) above CCSD(T) at 100 highest saddles whose O–O is over 1.7 Å, by up to 49, but on average level with it at 292 shorter ones. So a barrier with a long O–O is probably too high, and its choice between two mechanisms with unlike O–O lengths is unreliable. The products' complex is the lowest oxidised form that was found, which may lie further steps beyond the last saddle. In our own tests, three new searches in place of the one, with an earlier and less thorough way of following them up, moved 102 barriers by 4 kJ/mol (6%) on average, 13 of them by over 10, and by at most 26. Converging and vibrating the structures again in a triple-zeta basis on every atom moved 21 smaller cases' barriers by 1.2 kJ/mol (1.4%) on average, and by at most 4. The forces leave out the grid's response. Adding it, on a finer grid, moved 34 structures' free energies by 0.3 kJ/mol on average (0.4% of a typical barrier), and by at most 3.", "separate_reactants": {"about": "The zero of every level is the cluster alone at 1 mol/L, and the etchant together with its waters at 1 mol/L, each in the continuum. That leaves out the coming together of Cl⁻, H₃O⁺ and H₂O₂ from a dilute bath, whose free energy is +42 kJ/mol by ωB97M-V at 1 mol/L, from three waters round each.", "cluster": {"centre": "Ge2", "centre's_charge": 0.46, "centre's_neighbours": [{"atoms": "Ge2–Ge5", "group": "GeH₃, which leaves", "length_ang": 2.448, "bond_order": 0.95, "charge": 0.26}, {"atoms": "Ge2–O1", "group": "OH", "length_ang": 1.853, "bond_order": 0.73, "charge": -0.89, "hydrogen_bonds_accepted": 0, "angle_from_the_leaving_atom": 108}, {"atoms": "Ge2–Ge3", "group": "GeH₃", "length_ang": 2.44, "bond_order": 0.97, "charge": 0.28, "angle_from_the_leaving_atom": 113}, {"atoms": "Ge2–Ge4", "group": "GeH₃", "length_ang": 2.448, "bond_order": 0.95, "charge": 0.26, "angle_from_the_leaving_atom": 112}], "highest_filled_eV": -8.948, "lowest_empty_eV": 0.971}, "etchant_with_its_waters": {"molecules": "H₂O₂ + Cl⁻ + H₃O⁺ + 2 H₂O", "highest_filled_eV": -9.955}}, "mechanism": "oxidation in one step", "lowest_path_found": [{"point": "the reactants' complex", "molecules": "Ge₄H₁₁O⁺ + H₂O₂ + Cl⁻ + 3 H₂O", "free_energy_at_25_C_kJ_per_mol": {"ωB97M-V": 0.4, "PBE0-D3(BJ)": -1.5, "r²SCAN-D4": 3.2, "LC-ωPBE-D3(BJ)": -0.2, "ωB97M-V in C-PCM": 11.3}, "energy_without_thermal_terms_by_ωB97M-V_kJ_per_mol": -55.2, "centre": "Ge2", "centre's_charge": 0.4, "centre's_neighbours": [{"atoms": "Ge2–Ge5", "group": "GeH₃, which leaves", "length_ang": 2.442, "bond_order": 0.97, "charge": 0.31}, {"atoms": "Ge2–O1", "group": "OH₂", "length_ang": 1.94, "bond_order": 0.58, "charge": -0.68, "hydrogen_bonds_accepted": 0, "angle_from_the_leaving_atom": 100}, {"atoms": "Ge2–Ge3", "group": "GeH₃", "length_ang": 2.442, "bond_order": 0.97, "charge": 0.31, "angle_from_the_leaving_atom": 116}, {"atoms": "Ge2–Ge4", "group": "GeH₃", "length_ang": 2.445, "bond_order": 0.97, "charge": 0.29, "angle_from_the_leaving_atom": 115}], "imaginary_modes_counted_as_real_per_cm": ["21i"]}, {"point": "saddle 1", "what": "Between the two ends of its descents, Ge2–O7 forms, Ge5–O7 forms, Ge2–Ge5 breaks and O6–O7 breaks.", "unstable_mode_per_cm": "35i", "that_mode_mostly_changes": ["Ge2–O7"], "free_energy_at_25_C_kJ_per_mol": {"ωB97M-V": 128.2, "PBE0-D3(BJ)": 127.3, "r²SCAN-D4": 115.8, "LC-ωPBE-D3(BJ)": 143.8, "ωB97M-V in C-PCM": 127.5}, "energy_without_thermal_terms_by_ωB97M-V_kJ_per_mol": 68.2, "centre": "Ge2", "centre's_charge": 0.51, "centre's_neighbours": [{"atoms": "Ge2–Ge5", "group": "GeH₃, which leaves", "length_ang": 2.49, "bond_order": 0.88, "charge": 0.28}, {"atoms": "Ge2–O1", "group": "OH₂", "length_ang": 2.016, "bond_order": 0.47, "charge": -0.67, "hydrogen_bonds_accepted": 0, "angle_from_the_leaving_atom": 126}, {"atoms": "Ge2–Ge3", "group": "GeH₃", "length_ang": 2.44, "bond_order": 0.96, "charge": 0.28, "angle_from_the_leaving_atom": 122}, {"atoms": "Ge2–Ge4", "group": "GeH₃", "length_ang": 2.497, "bond_order": 0.88, "charge": 0.18, "angle_from_the_leaving_atom": 100}, {"atoms": "Ge2–O7", "group": "O(O)", "length_ang": 2.166, "bond_order": 0.34, "charge": -0.55, "hydrogen_bonds_accepted": 0, "angle_from_the_leaving_atom": 71}], "other_changing_bonds": [{"atoms": "Ge5–O7", "length_ang": 2.716, "bond_order": 0.09}, {"atoms": "O6–O7", "length_ang": 1.496, "bond_order": 0.9}]}, {"point": "the products' complex", "molecules": "Ge₄H₁₁O₂⁺ + Cl⁻ + 4 H₂O", "free_energy_at_25_C_kJ_per_mol": {"ωB97M-V": -366.5, "PBE0-D3(BJ)": -351.4, "r²SCAN-D4": -357.2, "LC-ωPBE-D3(BJ)": -364.2, "ωB97M-V in C-PCM": -351.0}, "energy_without_thermal_terms_by_ωB97M-V_kJ_per_mol": -426.5, "centre": "Ge2", "centre's_charge": 0.87, "centre's_neighbours": [{"atoms": "Ge2–Ge5", "group": "GeH₃(O), which leaves", "length_ang": 3.287, "bond_order": 0, "charge": 0.81}, {"atoms": "Ge2–O1", "group": "OH₂", "length_ang": 1.919, "bond_order": 0.58, "charge": -0.69, "hydrogen_bonds_accepted": 0}, {"atoms": "Ge2–Ge3", "group": "GeH₃", "length_ang": 2.443, "bond_order": 0.95, "charge": 0.31}, {"atoms": "Ge2–Ge4", "group": "GeH₃", "length_ang": 2.45, "bond_order": 0.94, "charge": 0.3}, {"atoms": "Ge2–O6", "group": "O(Ge)", "length_ang": 1.806, "bond_order": 0.78, "charge": -0.89, "hydrogen_bonds_accepted": 1}]}], "barrier": {"at_25_C_kJ_per_mol": {"ωB97M-V": 128.2, "PBE0-D3(BJ)": 128.8, "r²SCAN-D4": 115.8, "LC-ωPBE-D3(BJ)": 144.0, "ωB97M-V in C-PCM": 127.5}, "range_over_the_methods_kJ_per_mol": 28.2, "that_range_as_percent_of_ωB97M-V's_barrier": 22, "by_ωB97M-V_it_runs": "from the separate reactants to saddle 1", "its_parts_by_ωB97M-V_kJ_per_mol": {"energy_in_a_vacuum": 40.2, "the_continuum": 28.0, "zero_point_energy": 1.7, "thermal_enthalpy": -0.6, "minus_T_times_entropy": 58.9}, "the_same_rise_by_the_structures'_B3LYP-D4_kJ_per_mol": 118.9}, "rates": [{"celsius": 25, "barrier_by_ωB97M-V_kJ_per_mol": 128.2, "log10_of_the_rate_per_second_with_1_mol_per_L_of_etchant_with_its_parts_together": {"ωB97M-V": -9.7, "PBE0-D3(BJ)": -9.8, "r²SCAN-D4": -7.5, "LC-ωPBE-D3(BJ)": -12.4, "ωB97M-V in C-PCM": -9.5}}, {"celsius": 80, "barrier_by_ωB97M-V_kJ_per_mol": 139.0, "log10_of_the_rate_per_second_with_1_mol_per_L_of_etchant_with_its_parts_together": {"ωB97M-V": -7.7, "PBE0-D3(BJ)": -7.6, "r²SCAN-D4": -5.9, "LC-ωPBE-D3(BJ)": -10.0, "ωB97M-V in C-PCM": -7.6}}], "other_minima": [{"point": "intermediate 1", "what": "an adduct", "molecules": "Ge₄H₁₃O₃⁺ + Cl⁻ + 3 H₂O", "free_energy_at_25_C_kJ_per_mol": {"ωB97M-V": 5.8, "PBE0-D3(BJ)": 20.4, "r²SCAN-D4": 20.1, "LC-ωPBE-D3(BJ)": 10.5, "ωB97M-V in C-PCM": 2.8}, "energy_without_thermal_terms_by_ωB97M-V_kJ_per_mol": -49.4, "centre": "Ge2", "centre's_charge": 0.37, "centre's_neighbours": [{"atoms": "Ge2–Ge5", "group": "GeH₃, which leaves", "length_ang": 2.446, "bond_order": 0.96, "charge": 0.31}, {"atoms": "Ge2–O1", "group": "OH₂", "length_ang": 2.052, "bond_order": 0.45, "charge": -0.69, "hydrogen_bonds_accepted": 0, "angle_from_the_leaving_atom": 94}, {"atoms": "Ge2–Ge3", "group": "GeH₃", "length_ang": 2.451, "bond_order": 0.96, "charge": 0.3, "angle_from_the_leaving_atom": 130}, {"atoms": "Ge2–Ge4", "group": "GeH₃", "length_ang": 2.446, "bond_order": 0.97, "charge": 0.29, "angle_from_the_leaving_atom": 114}, {"atoms": "Ge2–O7", "group": "OH(O)", "length_ang": 2.512, "bond_order": 0.16, "charge": -0.39, "hydrogen_bonds_accepted": 0, "angle_from_the_leaving_atom": 82}]}, {"point": "intermediate 2", "what": "an adduct", "molecules": "Ge₄H₁₃O₂⁺ + H₂O₂ + Cl⁻ + 2 H₂O", "free_energy_at_25_C_kJ_per_mol": {"ωB97M-V": 6.0, "PBE0-D3(BJ)": 19.4, "r²SCAN-D4": 21.0, "LC-ωPBE-D3(BJ)": 11.2, "ωB97M-V in C-PCM": 7.2}, "energy_without_thermal_terms_by_ωB97M-V_kJ_per_mol": -50.0, "centre": "Ge2", "centre's_charge": 0.36, "centre's_neighbours": [{"atoms": "Ge2–Ge5", "group": "GeH₃, which leaves", "length_ang": 2.449, "bond_order": 0.97, "charge": 0.3}, {"atoms": "Ge2–O1", "group": "OH₂", "length_ang": 2.095, "bond_order": 0.41, "charge": -0.7, "hydrogen_bonds_accepted": 0, "angle_from_the_leaving_atom": 96}, {"atoms": "Ge2–Ge3", "group": "GeH₃", "length_ang": 2.444, "bond_order": 0.97, "charge": 0.32, "angle_from_the_leaving_atom": 129}, {"atoms": "Ge2–Ge4", "group": "GeH₃", "length_ang": 2.442, "bond_order": 0.97, "charge": 0.3, "angle_from_the_leaving_atom": 115}, {"atoms": "Ge2–O9", "group": "OH₂", "length_ang": 2.415, "bond_order": 0.21, "charge": -0.74, "hydrogen_bonds_accepted": 0, "angle_from_the_leaving_atom": 85}]}], "rival_saddles": [{"between_the_same_states_as": "saddle 1", "point": "saddle 2", "what": "Between the two ends of its descents, Ge2–O6 forms, Ge5–O6 forms, Ge2–Ge5 breaks, O6–O7 breaks, H12 moves from O1 to O9 and H25 moves from O9 to O7.", "unstable_mode_per_cm": "550i", "that_mode_mostly_changes": ["O6–O7", "Ge5–O6", "Ge2–O6"], "free_energy_at_25_C_kJ_per_mol": {"ωB97M-V": 139.6, "PBE0-D3(BJ)": 116.2, "r²SCAN-D4": 75.5, "LC-ωPBE-D3(BJ)": 169.4, "ωB97M-V in C-PCM": 139.1}, "energy_without_thermal_terms_by_ωB97M-V_kJ_per_mol": 87.4, "centre": "Ge2", "centre's_charge": 0.51, "centre's_neighbours": [{"atoms": "Ge2–Ge5", "group": "GeH₃(O), which leaves", "length_ang": 2.624, "bond_order": 0.65, "charge": 0.38}, {"atoms": "Ge2–O1", "group": "OH₂", "length_ang": 1.923, "bond_order": 0.59, "charge": -0.68, "hydrogen_bonds_accepted": 0, "angle_from_the_leaving_atom": 131}, {"atoms": "Ge2–Ge3", "group": "GeH₃", "length_ang": 2.441, "bond_order": 0.96, "charge": 0.31, "angle_from_the_leaving_atom": 110}, {"atoms": "Ge2–Ge4", "group": "GeH₃", "length_ang": 2.474, "bond_order": 0.91, "charge": 0.27, "angle_from_the_leaving_atom": 100}, {"atoms": "Ge2–O6", "group": "OH(Ge)(O)", "length_ang": 2.269, "bond_order": 0.29, "charge": -0.43, "hydrogen_bonds_accepted": 0, "angle_from_the_leaving_atom": 58}], "other_changing_bonds": [{"atoms": "O1–H12", "length_ang": 1.044, "bond_order": 0.62}, {"atoms": "Ge5–O6", "length_ang": 2.405, "bond_order": 0.23}, {"atoms": "O6–O7", "length_ang": 1.758, "bond_order": 0.67}, {"atoms": "O9–H12", "length_ang": 1.486, "bond_order": 0.21}]}], "net_reaction": {"about": "That bond's reaction with the neutral reagent, between separate molecules in the continuum with no explicit water, each at 1 mol/L but for water, which is pure. The path's own products may differ from these, as by taking up water. Against eight measured equilibria, ωB97M-V's net reactions are 28 kJ/mol (109%) too favourable for the four in which HF replaces a borate's OH, and 6 (47%) off on average for the rest.", "smiles": "OO + [OH][Ge]([GeH3])([GeH3])[GeH3] >> O + [OH][Ge]([GeH3])([GeH3])[O][GeH3]", "free_energy_at_25_C_kJ_per_mol": {"ωB97M-V": -363.9, "PBE0-D3(BJ)": -346.2, "r²SCAN-D4": -357.1, "LC-ωPBE-D3(BJ)": -361.5, "CCSD(T)": -368.8, "ωB97M-V in C-PCM": -358.4}, "energy_without_thermal_terms_by_ωB97M-V_kJ_per_mol": -378.0}, "other_saddles_or_held_points": {"about": "These are the structures' own B3LYP-D4 energies, with no thermal terms, above the reactants' complex. None is on the paths above.", "list": [{"between": ["the reactants' complex", "intermediate 2"], "is_a_saddle": false, "energy_kJ_per_mol": 32.0, "changing_bonds_ang": ["Ge–O 3.46"]}, {"between": ["the reactants' complex", "intermediate 1"], "is_a_saddle": false, "energy_kJ_per_mol": 35.6, "changing_bonds_ang": ["Ge–O 3.46"]}, {"between": ["the reactants' complex", "a side reaction's product"], "is_a_saddle": true, "energy_kJ_per_mol": 46.0, "changing_bonds_ang": ["O–Ge 2.37", "Ge–O 2.08", "O–H 1.26", "O–H 1.16"]}, {"between": ["the products' complex", "a side reaction's product"], "is_a_saddle": true, "energy_kJ_per_mol": 111.5, "changing_bonds_ang": ["O–Ge 2.25", "Ge–Ge 2.54", "Ge–O 1.93", "Ge–O 2.54", "O–O 1.68", "O–H 1.04", "O–H 1.50"]}, {"between": ["intermediate 1", "a side reaction's product"], "is_a_saddle": true, "energy_kJ_per_mol": 119.8, "changing_bonds_ang": ["O–Ge 2.13", "Ge–Ge 2.65", "Ge–O 3.47", "Ge–O 2.44", "O–O 1.82"]}]}, "starts_in_the_search": 14964, "doubts": ["Some of these results are doubtful; see the notes after them."], "series": ["Ge–GeH₃, with OH or GeH₃ on the centre, in which what changes is the number of GeH₃ groups on the centre", "Ge(OH)–GeH₃, with SiH₃ or GeH₃ on the centre, in which what changes is the number of GeH₃ groups on the centre", "M(OH) with three M′H₃ groups, one of which leaves, in which what changes is the elements M and M′", "Ge(GeH₃)₂(OH)–GeH₃ with each etchant"], "structures_ang": {"the separate cluster": ["O 1.808 0.984 -0.810", "Ge 0.306 0.133 -0.140", "Ge 0.783 -2.222 -0.567", "Ge 0.159 0.662 2.246", "Ge -1.631 0.958 -1.389", "H 1.740 1.945 -0.694", "H 2.061 -2.662 0.175", "H -0.398 -3.080 -0.070", "H 0.976 -2.472 -2.077", "H 1.419 0.174 2.992", "H 0.029 2.186 2.452", "H -1.077 -0.023 2.864", "H -1.779 2.484 -1.209", "H -2.918 0.277 -0.878", "H -1.479 0.656 -2.895"], "the reactants' complex": ["O 0.758 0.431 -0.414", "Ge -0.445 0.294 -1.930", "Ge 0.241 -1.841 -2.897", "Ge -2.670 0.383 -0.921", "Ge 0.189 2.295 -3.178", "O 0.321 -2.593 1.123", "O 1.438 -1.781 0.719", "Cl 0.666 1.019 4.084", "O 2.584 -1.210 3.017", "O 0.029 2.200 1.282", "O -1.221 -0.964 2.554", "H 1.926 -1.587 1.581", "H 1.777 -1.884 -2.984", "H -0.270 -3.007 -2.035", "H -0.363 -1.937 -4.310", "H -2.906 -0.860 -0.043", "H -2.785 1.650 -0.051", "H -3.723 0.432 -2.044", "H -0.033 3.538 -2.297", "H 1.671 2.209 -3.586", "H -0.691 2.392 -4.438", "H -0.271 -1.950 1.616", "H 0.982 -0.444 0.057", "H 0.475 1.126 0.289", "H 2.039 -0.473 3.389", "H 3.477 -0.842 2.924", "H 0.215 1.875 2.199", "H -0.939 2.266 1.226", "H -1.809 -0.412 2.014", "H -0.662 -0.326 3.058"], "saddle 1": ["O 0.417 0.084 1.180", "Ge -0.587 -1.253 0.054", "Ge 1.014 -2.299 -1.461", "Ge -0.568 -2.689 2.096", "Ge -3.026 -1.213 -0.447", "O -0.188 1.613 -1.668", "O -1.030 0.485 -1.161", "Cl 3.093 1.439 0.553", "O 0.561 3.241 0.188", "O -1.046 2.051 2.058", "O 2.154 1.017 -2.360", "H 1.265 0.492 0.848", "H 2.449 -2.092 -0.939", "H 0.915 -1.744 -2.896", "H 0.710 -3.811 -1.483", "H -1.347 -2.041 3.269", "H 0.869 -2.957 2.612", "H -1.222 -4.071 1.837", "H -3.426 -1.108 -1.932", "H -3.734 -0.103 0.355", "H -3.531 -2.576 0.085", "H 0.015 2.251 -0.892", "H 0.739 1.246 -1.984", "H 2.613 1.055 -1.483", "H 1.457 2.864 0.368", "H 0.704 4.143 -0.140", "H -0.872 2.287 2.983", "H -0.574 2.725 1.520", "H -0.159 0.829 1.558", "H 2.334 0.134 -2.720"], "the products' complex": ["O -1.183 -0.892 -0.756", "Ge 0.694 -1.143 -1.065", "Ge 1.130 -3.301 -0.007", "Ge 0.901 -0.616 -3.449", "Ge 1.758 1.881 -0.340", "O 1.414 0.118 0.010", "O -2.173 1.381 -1.430", "Cl -3.261 1.942 1.426", "O 0.593 -0.161 2.568", "O -1.888 -0.883 1.679", "O -0.445 2.447 2.867", "H -1.556 0.003 -1.091", "H 0.422 -4.395 -0.821", "H 0.590 -3.253 1.431", "H 2.650 -3.529 -0.008", "H 0.144 -1.704 -4.226", "H 2.392 -0.624 -3.819", "H 0.282 0.767 -3.702", "H 2.544 1.926 -1.660", "H 0.411 2.610 -0.444", "H 2.585 2.333 0.869", "H 1.005 -0.118 1.666", "H -1.448 2.001 -1.610", "H -1.310 2.330 2.420", "H 1.200 -0.669 3.125", "H -2.377 -0.025 1.702", "H -1.029 -0.695 2.131", "H -1.471 -0.951 0.245", "H -2.536 1.662 -0.551", "H -0.038 1.556 2.838"], "intermediate 1": ["O -0.258 0.434 2.119", "Ge 0.482 -0.128 0.289", "Ge -0.807 1.517 -0.991", "Ge 2.789 0.554 0.734", "Ge 0.047 -2.506 0.666", "O 1.852 0.076 -2.732", "O 1.327 -0.986 -1.916", "Cl -3.115 -1.372 -0.899", "O -0.909 -1.699 -3.086", "O -2.814 -0.157 1.967", "O 0.255 3.024 2.329", "H -0.105 1.415 2.262", "H 0.071 2.790 -1.046", "H -1.118 1.071 -2.425", "H -2.101 1.868 -0.238", "H 3.054 1.970 0.187", "H 3.770 -0.431 0.070", "H 3.035 0.557 2.256", "H -1.138 -2.686 1.626", "H 1.318 -3.070 1.341", "H -0.191 -3.269 -0.644", "H 2.637 -0.340 -3.129", "H -1.254 0.269 2.128", "H 0.490 -1.269 -2.412", "H -0.900 -2.644 -3.306", "H -1.612 -1.606 -2.393", "H -2.922 -0.526 1.053", "H -3.384 0.627 1.988", "H 0.400 3.336 1.421", "H 1.101 3.179 2.780"], "intermediate 2": ["O 2.180 0.127 -0.548", "Ge 0.158 0.667 -0.471", "Ge 0.357 1.560 1.795", "Ge 0.312 2.331 -2.252", "Ge -0.700 -1.512 -1.187", "O -0.491 -1.655 3.892", "O -0.736 -1.969 2.513", "Cl 2.123 -2.149 1.436", "O -2.174 1.273 -0.298", "O -2.956 -0.477 1.600", "O 2.751 -0.616 -3.027", "H 2.300 -0.647 0.075", "H 0.114 3.080 1.704", "H 1.765 1.303 2.359", "H -0.700 0.965 2.740", "H -0.238 1.755 -3.571", "H -0.519 3.569 -1.862", "H 1.780 2.752 -2.459", "H 0.405 -2.215 -1.999", "H -1.135 -2.420 -0.028", "H -1.910 -1.257 -2.108", "H -0.524 -0.679 3.901", "H 0.183 -1.997 2.116", "H 2.449 -0.188 -1.463", "H -2.298 2.179 0.025", "H -2.538 0.678 0.413", "H -3.561 -1.145 1.245", "H -2.154 -0.980 1.868", "H 3.630 -1.006 -3.162", "H 2.127 -1.326 -3.250"], "saddle 2": ["O 1.088 0.539 -0.621", "Ge -0.671 -0.033 -1.147", "Ge -0.203 -1.785 -2.781", "Ge -1.392 2.178 -1.990", "Ge -2.768 -0.673 0.294", "O -0.513 -1.443 0.624", "O 0.607 -2.596 1.334", "Cl 2.892 0.980 3.013", "O 2.641 -1.039 0.599", "O 1.325 2.626 0.876", "O -0.106 0.100 2.705", "H 1.726 -0.145 -0.158", "H -1.506 -2.115 -3.530", "H 0.859 -1.285 -3.776", "H 0.310 -3.036 -2.045", "H -1.804 3.079 -0.811", "H -0.235 2.836 -2.767", "H -2.599 1.968 -2.922", "H -3.190 -2.126 0.033", "H -2.835 -0.289 1.776", "H -3.678 0.285 -0.519", "H -0.356 -0.809 1.409", "H 0.452 -3.282 0.661", "H 1.142 1.399 -0.075", "H 1.972 -1.708 0.914", "H 2.840 -0.487 1.392", "H 1.885 2.240 1.594", "H 1.870 3.319 0.470", "H 0.837 0.366 2.831", "H -0.590 0.935 2.614"]}, "notes_on_the_results": {"doubts": ["By PBE0-D3(BJ) and r²SCAN-D4, saddle 2 is lower than saddle 1, so their own lowest path would cross that one."]}, "run_times": ["search by a learned potential (OrbMol-v2) plus a model of solvation, 3 runs (30 atoms): 431 to 1,010 s each on 32 vCPUs (AMD EPYC, Intel Xeon).", "convergence of saddles, with the descents to their ends, by B3LYP-D4 in C-PCM water, in PySCF, 19 runs (30 atoms): 151 to 4,810 s each on 16 vCPUs (AMD EPYC, Intel Xeon).", "relaxation of the lowest candidates by B3LYP-D4 in C-PCM water, in PySCF, 6 runs (30 atoms): 730 to 3,255 s each on 16 vCPUs (AMD EPYC, Intel Xeon).", "vibrations by B3LYP-D4 in C-PCM water, in PySCF, 7 runs (30 atoms): 1,269 to 2,250 s each on 32 vCPUs (AMD EPYC, Intel Xeon).", "def2-TZVPD single points in PySCF, in four functionals in SMD water, and in ωB97M-V also in C-PCM and a vacuum, 7 runs (30 atoms): 786 to 1,674 s each on 8 vCPUs (AMD EPYC, Intel Xeon).", "search by a learned potential (OrbMol-v2) plus a model of solvation, 7 runs (15 to 30 atoms): 31 to 1,059 s each on 16 vCPUs (AMD EPYC, Intel Xeon).", "relaxation of the lowest candidates by B3LYP-D4 in C-PCM water, in PySCF, 2 runs (15 to 16 atoms): 80 to 295 s each on 8 vCPUs (AMD EPYC).", "vibrations by B3LYP-D4 in C-PCM water, in PySCF, 2 runs (15 to 16 atoms): 257 to 342 s each on 16 vCPUs (AMD EPYC).", "relaxation of the lowest candidates by B3LYP-D4 in C-PCM water, in PySCF, 4 runs (3 to 15 atoms): 17 to 277 s each on 4 vCPUs (AMD EPYC, Intel Xeon).", "vibrations by B3LYP-D4 in C-PCM water, in PySCF, 4 runs (3 to 15 atoms): 7 to 371 s each on 4 vCPUs (AMD EPYC, Intel Xeon).", "def2-TZVPD single points in PySCF, in four functionals in SMD water, and in ωB97M-V also in C-PCM and a vacuum, 6 runs (3 to 16 atoms): 18 to 403 s each on 4 vCPUs (AMD EPYC, Intel Xeon).", "search by a learned potential (OrbMol-v2) plus a model of solvation, 2 runs (3 to 4 atoms): 10 to 60 s each on 4 vCPUs (AMD EPYC)."]}